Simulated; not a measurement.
{"formula": "IrPtGe2", "space_group": "Pmn2_1", "property": "optical response and colour of a metal", "method": {"name": "r²SCAN", "program": "dft", "known_error": "In our tests on 21 metals, its reflectance near 633 nm missed the measured one by 4 percentage points in the median, but by 19 to 28 in copper, TiN and AuAl₂, and in an earlier test by 38 in VN."}, "notes": ["The spectrum is that of independent particles, without local fields or spin–orbit coupling. The free electrons' damping isn't calculated, but taken as 0.1 eV. The transitions between bands are smeared by 0.1 eV, and their lifetimes, which would smooth peaks and dips, are left out.", "A reflectance is a flat surface's at normal incidence, and the colour is that of its mirror reflection in daylight. They and ε are means over polarisations. The film is free-standing and has that mean ε, and the sunlight is AM1.5G. The sphere is far smaller than the wavelength, and a value for a range is a mean over photon energy.", "The lowest plasmon is taken as the first energy at which ε₁ rises through zero with an ε₂ under 2, or under 5 if that zero is sharp. The strongest peak of energy loss can lie far higher. Over 8 eV ε₁ often grazes zero, so the plasmon can be many eV wide, and another zero could have counted. Its energy hasn't been tested against measurement."], "values": {"unscreened_plasma_energy_of_free_electrons_eV": 3.84, "least_unscreened_plasma_energy_over_polarisations_eV": 2.64, "polarisation_of_plasmon_and_onset": "along a", "lowest_plasmon_eV": 20.56, "interband_onset_eV": null, "reflectance_percent": {"450 nm": 49, "550 nm": 48, "633 nm": 51, "650 nm": 50}, "permittivity_at_633_nm": {"ε1": 13, "ε2": 20}, "interband_ε2": {"0.5 eV": 1.8, "0.75 eV": 5.2, "1 eV": 9.1, "1.25 eV": 14, "1.5 eV": 18, "2 eV": 20, "3 eV": 17, "5 eV": 13}, "colour_CIELAB": {"L*": 75, "a*": 2, "b*": 0, "C*": 2}, "sunlight_absorbed_by_an_opaque_piece_percent": 52, "daylight_through_a_10_nm_film_percent": 23, "width_of_hyperbolic_range_eV": 0.17, "absorption_of_a_small_sphere_in_water_um2_per_um3": {"400 to 700 nm": 9.1, "700 to 1350 nm": 3.0}, "mean_interband_ε2_from_800_to_2500_nm": 9.9}, "structure": {"cell": {"a": 3.678, "b": 5.551, "c": 6.234}, "sites": [["Ir", "2a", 0, 0.2473, 0], ["Pt", "2a", 0, 0.7493, 0.0967], ["Ge", "2a", 0, 0.4415, 0.3797], ["Ge", "2a", 0, 0.9355, 0.7126]], "relaxed_in": "r²SCAN", "starting_structure": "a calculated one from the Open Quantum Materials Database"}, "ground_state": {"method": "r²SCAN", "program": "dft", "energy_above_hull_meV_per_atom": 7, "magnetic_order": "none"}, "notes_on_the_results": {"notes": ["The free electrons' plasma energy is 3.84 eV (5.2 along a, 2.6 along b and 3.2 along c). The plasmon is given for light polarised along a, where the crystal conducts best. That polarisation's ε₁ first rises through zero at 0.91 eV, but with an ε₂ of 9.1 that is too damped to count as a plasmon. The lowest zero that is sharp, or has little loss, is the plasmon at 20.56 eV.", "Up to 8 eV, the mean ε₂ of the transitions between bands has a local peak of 20 at 1.8 eV. For light polarised along a, the ε₂ of the transitions between bands is already over 1 at 0.3 eV, the lowest energy that is looked at, so no onset is given. A clear window, in which it stays under 1 just above the plasmon, is looked for only where the plasmon lies under 5 eV.", "At 633 nm, by axis, ε is 1.3 + 26i along a, 20 + 11i along b and 17 + 23i along c. Depending on the polarisation, it reflects 57% along a, 44% along b and 51% along c, a contrast of 13 points.", "Between 0.5 and 5 eV, a small sphere of it in water absorbs with its most prominent peak at 0.54 eV, where its cross-section for each volume is 5.6 μm² per μm³ and ε is −3.3 + 5.6i for the polarisation that absorbs most. By 5 eV that cross-section has risen further, to 39. The sphere's plasmon needs ε₁ near −3.5 and a small ε₂.", "From 0.64 eV to 0.81 eV the crystal is hyperbolic: ε₁ is negative for one polarisation and positive for another, and in both larger in size than ε₂. The loss matters least at 0.76 eV, where ε is −16 + 9.3i along a, 9.1 + 5.5i along b and 16 + 11i along c. Its lower end is set by the positive ε₁, and just beyond it ε is 8.3 + 8.9i along c. Its upper end is set by the negative ε₁, and just beyond it ε is −8.4 + 8.9i along a.", "The remaining notes are on the crystal's structure and ground state.", "The crystal lies 7 meV per atom above another structure of this formula, one from OQMD in space group Pmc2_1."]}, "run_times": {"this_property": ["r²SCAN single point with independent-particle optics (8 atoms, 480 k-points, 240-point k-mesh for the optics, 123 bands, k·p interpolation between the k-points): 83 s on 4 vCPUs (AMD EPYC)."]}}